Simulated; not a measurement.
{"formula": "GdNbO4", "space_group": "I4_1/a", "property": "magnetocrystalline anisotropy and orbital moments", "method": {"name": "r²SCAN with spin–orbit coupling, in the projected form, by second variation, and then self-consistently", "program": "dft", "known_error": "On insulators of Gd and Eu in our tests, the results that passed our checks missed the measured anisotropy by up to 0.4 meV for each such atom. r²SCAN has no unique form for spins that can tilt. On 60 random magnets with small cells, in the DFT code but with older PAW data and coarser k-meshes, the spin–orbit part in its multicollinear form, which we trust less, differed from the projected form's by a median of 21%, and had the other sign for 6."}, "notes": ["In the calculated order, spins are opposed in all of the Gd–Gd pairs at 3.83 Å and in none at 5.25 Å. The real crystal's pattern can be another.", "A half-filled f shell has next to no orbital moment, so its own anisotropy is small. In our tests on gadolinium and on compounds of it and of europium, the results that passed our checks missed the measured anisotropy by up to 0.4 meV for each such atom in insulators, in r²SCAN, and by up to 1.8 in metals, in PBEsol.", "The anisotropy is for 0 K, and includes the dipolar energy. We haven't tested the orbital moments against measurements.", "The remaining notes are on the crystal's structure and ground state.", "In a wide-gap oxide of Ti, V, Nb, Ta, Mo or W, the gap in r²SCAN is typically 0 to 15% below the measured edge of absorption, by our tests.", "r²SCAN can choose the wrong magnetic order, or give one to a crystal that really has none."], "caution": "Some of these results are doubtful; see the notes after them.", "values": {"anisotropy_constant_MJ_per_m3": 0.019, "anisotropy_energy_meV_per_magnetic_atom": 0.0093, "easy_axis": "c", "direction_is_clear_of_the_known_error": false, "orbital_moments_μB": {"spins along c": {"Gd": 0.015}, "spins along a": {"Gd": 0.014}}}, "structure": {"origin_choice": 2, "cell": {"a": 5.25, "c": 11.139}, "sites": [["Gd", "4a", 0, 0.25, 0.125], ["Nb", "4b", 0, 0.25, 0.625], ["O", "16f", 0.1732, -0.0018, 0.2863]], "relaxed_in": "r²SCAN", "starting_structure": "a calculated one from the Open Quantum Materials Database"}, "ground_state": {"method": "r²SCAN", "program": "dft", "energy_above_hull_meV_per_atom": 0, "magnetic_order": "antiferromagnetic"}, "notes_on_the_results": {"notes": ["Spin–orbit coupling is added to the collinear state by second variation, and then self-consistently. In r²SCAN the spin moments within atomic spheres are Gd ±6.89 μB. Without spin–orbit coupling, and on a rough k-mesh, the gap is about 4.4 eV. With the coupling, the narrowest in the self-consistent runs is 4.39 eV.", "The easy axis comes out as c. Spins at right angles to it, along a, cost 0.0093 meV per magnetic atom more, so K = 0.0194 MJ/m³, to within about 0.0006 from the k-points and their smearing. K is less than semilocal functionals can miss by for half-filled f shells, so which direction is easier isn't settled.", "In meV per magnetic atom, the energy along a less that along c is made of +0.095 from spin–orbit coupling in second variation, −0.001 from making it self-consistent and −0.085 from the dipolar fields between the atoms (without a sample's shape). Half the change in each element's spin–orbit energy is Gd +0.094, Nb +0.004, O +0.000. That splits what two elements cause together equally between them, and would add up to the first part if second order were exact.", "Orbital moments are means over a site's atoms, projected on orthogonalised (Löwdin) atomic orbitals, in second variation, and positive where parallel to the atom's spin.", "The dipolar part is summed over the spin density of the run without spin–orbit coupling. It leaves out each atom's field on itself, taking an atom to be all the points that lie nearest to it.", "In its projected form, r²SCAN sees the spin density only along the direction that is being tested, so a tilt of the spins away from that direction has no exchange field.", "The finest k-mesh has 600 points, with a smearing of 0.05 eV. The directions are compared by their free energies at that smearing. The PAW data and the cutoff, of 594 eV, are the defaults of the DFT code."]}, "run_times": {"this_property": ["r²SCAN single point (12 atoms, 75 k-points, spin-polarised): 15 s on 8 vCPUs (Intel Xeon).", "NumPy and SciPy, dipolar sum over the spin density: 8 s on 8 vCPUs (Intel Xeon).", "r²SCAN single point with force-theorem magnetic anisotropy, continued from the converged state (12 atoms, 75 k-points, 600-point k-mesh for the non-self-consistent bands, spin-polarised): 2.3 min on 8 vCPUs (Intel Xeon).", "r²SCAN+SOC single point, 2 runs (12 atoms, 600 k-points, non-collinear): 4.9 to 9.9 min each on 8 vCPUs (Intel Xeon).", "Together these used 2.3 vCPU-hours."]}}